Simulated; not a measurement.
{"formula": "Ba2Cd2As3", "space_group": "C2/m", "property": "large polarons", "method": {"name": "r²SCAN+rVV10, by Fröhlich's model and Feynman's solution of it, from the band masses, the Born charges and the vibrations at Γ, with the response to a field in r²SCAN", "program": "dft", "known_error": "In our tests on six simple semiconductors and halides, the electrons' coupling lay within 20% of the value that follows from measurements in five (listed by Devreese, arXiv:cond-mat/0004497) and was half of it in CuCl (whose measured phonon we took from memory), and holes, edges of d or f bands and compounds of Pb, Bi or Po weren't tested."}, "notes": ["Spin–orbit coupling is left out. Where an edge is made of the levels of As, other than s levels, it can change that carrier's mass severalfold, and the other values change with the mass.", "Masses are in electron masses, at the polar phonons' energy from each band edge, and α is the Fröhlich coupling. The model leaves out short-range forces, which can trap a carrier whatever its α.", "Here k is in the reciprocal vectors of the cell that is given."], "caution": "Some of these results are doubtful; see the notes after them.", "values": {"electron_frohlich_coupling": 0.509, "electron_polaron_binding_meV": 10, "electron_polaron_mass_m_e": 0.26, "hole_frohlich_coupling": 0.688, "hole_polaron_binding_meV": 14, "hole_polaron_mass_m_e": 0.42, "mean_longitudinal_polar_phonon_meV": 20}, "structure": {"cell": {"a": 17.216, "b": 4.56, "c": 12.747, "beta": 126.73}, "sites": [["Ba", "4i", 0.1077, 0, 0.4521], ["Ba", "4i", 0.2314, 0, 0.8318], ["Cd", "4i", 0.0893, 0, 0.1512], ["Cd", "4i", 0.4584, 0, 0.1855], ["As", "4i", 0.1156, 0, 0.9607], ["As", "4i", 0.3482, 0, 0.7005], ["As", "4i", 0.4278, 0, 0.383]], "relaxed_in": "r²SCAN+rVV10", "starting_structure": "a measured one from the Crystallography Open Database"}, "ground_state": {"method": "r²SCAN+rVV10", "program": "dft", "energy_above_hull_meV_per_atom": 0, "magnetic_order": "none"}, "notes_on_the_results": {"notes": ["ε∞ is 11.56 and ε₀ is 19.7, and 1/ε∞ − 1/ε₀, as a mean over directions, is 0.0360. The longitudinal polar modes that screen most lie between 15 and 24 meV.", "Electrons, at the zone-boundary point k = (1, 0, 0): the conductivity mass is 0.24, and α uses ⟨√m⟩² = 0.28. Summed over the polar modes, α is 0.51, and with a mean phonon of 20 meV the length √(ħ/2mω) is 26.0 Å. The polaron is bound by 10.4 meV, and its mass is 0.26. With the band's anisotropy, the coupling is taken to add to the polaron's mass as α = 0.60 would in a round band. By direction and band, the masses run from about 0.16 to 1.2 or more, so one mass stands for them only roughly.", "Holes, at a point near k = (0.6, 0, 0.15): the conductivity mass is 0.35, and α uses ⟨√m⟩² = 0.50. Summed over the polar modes, α is 0.69, and with a mean phonon of 20 meV the length √(ħ/2mω) is 19.4 Å. The polaron is bound by 14.1 meV, and its mass is 0.42. With the band's anisotropy, the coupling is taken to add to the polaron's mass as α = 0.96 would in a round band. By direction and band, the masses run from about 0.15 to 3.8 or more, so one mass stands for them only roughly.", "With so narrow a calculated gap, ε∞ and a light band's mass can be far off, and the polarons' values with them.", "The remaining notes are on the crystal's structure and ground state.", "In r²SCAN+rVV10, a gap as narrow as this crystal's is often half the real one, or less."]}, "run_times": {"this_property": ["r²SCAN+rVV10 finite-difference Γ-point phonons with their ground state (14 atoms, 108 k-points): 9.2 min on 16 vCPUs (Intel Xeon).", "r²SCAN DFPT permittivity and Born charges with their ground state (14 atoms, 108 k-points, further k-points of its own for the field's response): 3.6 min on 16 vCPUs (Intel Xeon).", "r²SCAN+rVV10 single point with band energies, 4 runs (14 atoms, 81 k-points): from 10 s (bands at 10 k-points) to 50 s (bands at 196 k-points) on 16 vCPUs (Intel Xeon), summing to 97 s.", "Together these used 3.8 vCPU-hours."]}}